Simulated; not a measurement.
{"formula": "Ca2Ru3O8", "space_group": "C2/m", "property": "band gap and magnetic moments under pressure", "method": {"name": "r²SCAN, from cells of slightly less and more volume with the shape and atoms relaxed, at 0 K", "program": "dft", "known_error": "In our tests of r²SCAN on nine mostly stiff crystals without moments, the gap's dE/d ln V was on average 1.0 eV from the measured one and its dE/dP 7 meV per GPa, though a soft crystal's error per GPa can be many times that, and those tests say nothing of a magnet's slopes."}, "notes": ["The remaining notes are on the crystal's structure and ground state.", "r²SCAN can choose the wrong magnetic order, or give one to a crystal that really has none."], "caution": "The crystal's structure or ground state is in some doubt; see the notes after the results.", "values": {"gap_slope_with_pressure_meV_per_GPa": -13.0, "gap_slope_with_log_volume_eV": 1.74, "least_direct_gap_slope_with_log_volume_eV": 1.9, "log_moment_slope_with_log_volume": 0.12, "hydrostatic_bulk_modulus_GPa": 134}, "structure": {"cell": {"a": 11.111, "b": 6.291, "c": 5.068, "beta": 110.21}, "sites": [["Ca", "4i", 0.2776, 0, 0.8402], ["Ru", "2a", 0, 0, 0], ["Ru", "4h", 0, 0.258, 0.5], ["O", "4i", 0.0982, 0, 0.4168], ["O", "4i", 0.4014, 0, 0.5588], ["O", "8j", 0.1086, 0.2183, 0.9]], "relaxed_in": "r²SCAN", "starting_structure": "a calculated one from the Open Quantum Materials Database"}, "ground_state": {"method": "r²SCAN", "program": "dft", "energy_above_hull_meV_per_atom": 35, "band_gap_eV": 0.37, "magnetic_order": "antiferromagnetic"}, "notes_on_the_results": {"notes": ["With 1% less and more volume (steps of 0.01 in ln V), and the shape and atoms relaxed, in the same magnetic order, the pressure changes by +1.37 and −1.31 GPa, which is a bulk modulus of 134 GPa. Each 1% of volume changes a by 0.43%, b by 0.21% and c by 0.36%, and the angles too.", "The r²SCAN gap changes by −18 meV when squeezed and by +17 meV when stretched, so dE/d ln V is 1.74 eV and dE/dP is −13.0 meV per GPa.", "The least direct gap changes by −19 meV when squeezed and by +19 meV when stretched, so its dE/d ln V is 1.90 eV and its dE/dP is −14.2 meV per GPa.", "The integral of the spin density's size, which is 0.43 μB per atom, changes by −0.12% when squeezed and by +0.11% when stretched, so d ln m/d ln V is 0.12.", "The remaining notes are on the crystal's structure and ground state.", "The crystal's relaxation began in space group P1 with 13 atoms in the primitive cell, and ended within 0.03 Å of the higher symmetry of space group C2/m.", "Without a U, the gap in r²SCAN of a compound with moments on an open d shell can be several times too narrow.", "The ground state leaves out spin–orbit coupling, which is strong on Ru, and can change or remove the moments, and with them the order and any gap."]}, "run_times": {"this_property": ["r²SCAN relaxation in a fixed cell, 9 runs (26 atoms, 140 k-points, spin-polarised): from 35 s (1 step) to 74 s (5 steps) on 16 vCPUs (AMD EPYC), summing to 8.3 min.", "r²SCAN single point with band energies, 3 runs (26 atoms, 140 k-points, bands at 56 k-points, spin-polarised): 32 to 35 s each on 16 vCPUs (AMD EPYC), summing to 1.7 min.", "Together these used 2.7 vCPU-hours."]}}